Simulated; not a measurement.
{"formula": "CoReF6", "space_group": "R-3", "property": "magnetic ordering temperature, exchange couplings and magnons", "method": {"name": "r²SCAN+U (U = 2.3 eV on Co) fit to collinear orders' energies, with a classical Monte Carlo", "program": "The DFT code and UppASD 6.0.2", "known_error": "On oxides and fluorides with a U it was mostly too low, and came within a quarter of the measured ordering temperature for 7 of 9 in our first test but only 1 of 11 in a second, where it gave 0.1 to 2 times the measured one, and it was far too high for a ferromagnetic iodide."}, "notes": ["The couplings are from the energies of collinear orders, with the relaxed crystal held. 15 runs were made, in cells of up to 32 atoms. The k-meshes have 30 to 98 points.", "The Curie–Weiss temperature is much rougher than an ordering temperature, and can have the wrong sign where couplings compete.", "A coupling's neighbours are the number of such pairs that an atom of its first site has, on average.", "With the same couplings, quantum spins S would have mean-field and Curie–Weiss temperatures (S + 1)/S times as large as these classical ones.", "With a U the couplings and magnons may still be too strong. Classical spins order too low, which can hide that in the temperature.", "The values leave out spin–orbit coupling.", "The remaining notes are on the crystal's structure and ground state.", "With spin–orbit coupling a gap in r²SCAN+U is usually too narrow, so it needn't be nearer the real one than the gap without.", "The magnetic orders were compared without spin–orbit coupling, which is strong on Re, and can change which is lowest.", "r²SCAN+U can choose the wrong magnetic order, or give one to a crystal that really has none."], "caution": "The crystal's structure or ground state is in some doubt; see the notes after the results.", "values": {"curie_temperature_K": 118, "mean_field_temperature_K": 164, "curie_weiss_temperature_K": -169, "model_keeps_the_order": true, "magnon_bandwidth_meV": 29, "mean_spins_with_what_they_induce_μB": {"Co": 3.0, "Re": 3.0}, "chief_couplings": [{"pair": "Co–Re", "distance_Å": 3.74, "neighbours": 6, "spins": "opposed", "J_meV": -7.18}, {"pair": "Re–Re", "distance_Å": 5.1, "neighbours": 6, "spins": "parallel", "J_meV": -0.18}]}, "structure": {"cell": {"a": 5.101, "c": 13.812}, "sites": [["Co", "3a", 0, 0, 0], ["Re", "3b", 0, 0, 0.5], ["F", "18f", 0.0083, 0.3665, 0.2487]], "relaxed_in": "r²SCAN+U (U = 2.3 eV on Co)", "starting_structure": "a calculated one, made by putting other elements into a structure from the Materials Project or the Crystallography Open Database and relaxing it with the learned potential PET-OMat"}, "ground_state": {"method": "r²SCAN+U", "program": "dft", "energy_above_hull_meV_per_atom": 0, "magnetic_order": "ferrimagnetic"}, "notes_on_the_results": {"notes": ["They are fitted to E = −Σ J e·e over pairs of unit vectors, so a positive J favours parallel spins. There are 7 couplings, out to 6.9 Å, which take in those of longer bonds. Of the couplings, 5 are too small to tell from none, and taken as none. The fit misses the energies by 0.07 meV per spin, where those energies span 43 meV per spin.", "All of one atom's couplings add up to: Co +43.1, Re +42.0 meV. In such a sum each counts as positive where it favours this order. In the model, parallel spins lie 43 meV per spin above this order, with the structure held.", "In the model this order is stable against every small turn, so no spiral, canting or other order lies lower.", "The magnons are from linear spin-wave theory without anisotropy, and long waves travel at 10 km/s.", "The remaining notes are on the crystal's structure and ground state.", "The crystal has moments on Re, which has no U, and in our tests on such compounds the gap in r²SCAN+U was typically a third of HSE06's."]}, "run_times": {"this_property": ["r²SCAN+U single point, 5 runs (spin-polarised): from 6 s (8 atoms, 98 k-points) to 13 s (16 atoms, 49 k-points) on 4 vCPUs (Intel Xeon), summing to 51 s.", "r²SCAN+U single point, 10 runs (spin-polarised): from 6 s (16 atoms, 54 k-points) to 31 s (32 atoms, 30 k-points) on 16 vCPUs, summing to 2.8 min.", "UppASD, classical Heisenberg Monte Carlo temperature scan with the model's ground state and spin waves (2 spins and 9 couplings per cell, supercells of some thousands of spins): 15 s on 16 vCPUs (AMD EPYC).", "Together these used 52 vCPU-minutes."]}}